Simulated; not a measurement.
{"formula": "Na2CePmS4", "space_group": "P2/m", "property": "magnetic ground state among collinear orders", "method": {"name": "r²SCAN", "program": "our DFT code", "known_error": "On compounds of Ce, Yb and the actinides in our tests, it told rightly whether a magnet has a net moment or is an antiferromagnet in 29 of 41, and gave moments to 30 of 43 that have no magnetic order. Its competing phases and elements may have used any of our builds. Put on one zero, their energies agreed within 0.13 meV per atom in nine of ten, but about one magnetic run in fifty ended in another state."}, "notes": ["The moments are spins alone, and a site's is that within a sphere whose radius is about 0.4 of its atom's shortest bond.", "Pm is calculated as trivalent, with its 4f electrons held in the core, so their moment and levels are left out. Its PAW file is pslibrary's, regenerated with an added f projector that was set by agreement with VASP.", "r²SCAN leaves the 4f electron of trivalent Ce at the Fermi level, which can make an insulator a metal. A partly filled 4f shell has several states in r²SCAN, and a calculation can end in one that is up to 0.1 eV per atom above the lowest.", "Beside the open 4f shell of trivalent Ce, Eu or Yb, the gap in r²SCAN usually opens at the 4f levels, and was 4 to 8 times too narrow in our tests on five oxides.", "The moment on Ce is the spin alone, without the orbital moment, which opposes the spin and is usually larger."], "caution": "Some of these results are doubtful; see the notes after them.", "values": {"magnetic_order_without_the_4f_moments_of_Pm": "ferromagnetic", "kind_of_order_is_decided_in_this_method": false, "net_moment_without_the_4f_moments_of_Pm_μB_per_formula_unit": 1.0, "magnetisation_without_the_4f_moments_of_Pm_T": 0.06, "site_moments_without_the_4f_moments_of_Pm_μB": {"Ce": 0.99}, "list_of_orders": [{"order": "parallel spins", "energy_meV_per_magnetic_atom": 0}, {"order": "spins opposed in all of the Ce–Ce pairs at 4.13 Å, none at 7.04 Å and none at 7.15 Å", "energy_meV_per_magnetic_atom": 0.1}, {"order": "spins opposed in none of the Ce–Ce pairs at 4.13 Å, all at 7.04 Å and none at 7.15 Å", "energy_meV_per_magnetic_atom": 0.1}, {"order": "spins opposed in all of the Ce–Ce pairs at 4.13 Å, all at 7.04 Å and none at 7.15 Å", "energy_meV_per_magnetic_atom": 0.1}]}, "structure": {"cell": {"a": 7.044, "b": 4.129, "c": 7.154, "beta": 109.76}, "sites": [["Na", "1a", 0, 0, 0], ["Na", "1f", 0, 0.5, 0.5], ["Ce", "1e", 0.5, 0.5, 0], ["Pm", "1g", 0.5, 0, 0.5], ["S", "2m", 0.265, 0, 0.7522], ["S", "2n", 0.2659, 0.5, 0.2579]], "relaxed_in": "r²SCAN", "starting_structure": "a calculated one from the Alexandria database"}, "ground_state": {"method": "r²SCAN", "program": "our DFT code", "energy_above_hull_meV_per_atom": 0}, "notes_on_the_results": {"notes": ["By their coarse meshes of k-points, the list's energies can be several meV off.", "The magnetic order is undecided, since the lowest states are too close to rank with confidence. One of them has opposed spins and no net moment, and the values are for another.", "This is the lowest state found from nine collinear starts. The list's distances and energies, per Ce, are from rougher runs with fewer k-points, on the structure relaxed from parallel spins. With the full k-points, and relaxed only where that promised a gain, the best other state lies 0.6 meV per Ce higher. The gap depends on the order: in r²SCAN and on the same k-points, another state, with opposed spins and no net moment, has a gap that is 0.08 eV wider. The list leaves out further states, from +0.1 up."]}}